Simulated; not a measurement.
{"material": "amorphous Zr₅₈La₄₂ oxide", "family": "optical oxide films and glasses", "design": {"base": "Zr", "second": "La", "second_percent": 42, "third": null, "third_percent": 0, "fourth": null, "fourth_percent": 0}, "nominal_atomic_percent": {"La": 15.05, "O": 64.16, "Zr": 20.79}, "method": "The learned potential PET-MAD-S 1.6 cooled 6 melts of about 101 atoms (starting temperature 3800 to 4400 K) at 85 to 750 K/ps, with its pressure corrected to DFT's, to 45% of their starting temperature, and then to 300 K in a few ps. r²SCAN+rVV10 then relaxed each glass's atoms and volume at 0 K. Springs kept the hot anions from pairing. So fast a quench leaves more disorder than a real glass has, and the composition may really crystallise or unmix. VASP then calculated the cells in r²SCAN+rVV10 at one k-point, without spin. A learned potential proposes how the ions follow a strain or a field, and directions in which it slides are pinned. That can leave one cell's modulus a fifth too high. The moduli are Voigt's averages, an upper bound. Neighbours are counted within 1.32 times the cation's usual distance to its three nearest anions, and their means are over the cations. The mean bond length averages each kind of bond's median. The formation energy is from the elements' crystals and molecules, with no correction. The electrons' responses are plain r²SCAN's. The spectrum is of independent electrons on a finer mesh, with the empty bands raised by HSE06's shift. Tauc's line is fitted where α is 30,000 to 200,000 per cm, and no gap is given where it ends well below the cells' lowest transitions. The index is at 633 nm, from ε∞ in a finite field, with that spectrum's dispersion.", "check_against_measurements": {"summary": "Against measurements on dense films and bulk glasses of oxides and oxynitrides, this method's mean error, and its root-mean-square error in a change, were: density 1% low and 5% (45 cases); Young's modulus 18% low and 21% (29 cases); index 1% high and 3% (34 cases); dielectric constant κ 3% low and 37% (76 cases); Tauc gap 13% low and 23% (31 cases, and 1 with no value). Over amorphous materials of all sorts, they were 1% high and 2% for 50 bond lengths, and 1% high and 13% for 53 coordination numbers. No formation energy or thermal conductivity was compared.", "properties": {"density": {"bar": "met", "least_change_taken_as_resolved": "12%"}, "Young's modulus": {"bar": "missed, with an error in a change of 21% (23% among films), against a bar of 11% and 64% for predicting no change", "least_change_taken_as_resolved": "26%"}, "refractive index": {"bar": "missed, with an error in a change of 4.1% among films, against a bar of 3.5% and 19% for predicting no change", "least_change_taken_as_resolved": "7%"}, "dielectric constant κ": {"bar": "missed, with an error in a change of 37% (45% among films), against a bar of 15% and 90% for predicting no change", "least_change_taken_as_resolved": "57%"}, "Tauc gap": {"bar": "missed, with an error in a change of 23%, against a bar of 9% and 39% for predicting no change", "least_change_taken_as_resolved": "26%"}, "mean bond length": {"bar": "missed, with an error in a change of 2.7% among films, against a bar of 2% and 22% for predicting no change", "least_change_taken_as_resolved": "4%"}, "mean coordination number": {"bar": "missed, with an error in a change of 13% (15% among films), against a bar of 10% and 69% for predicting no change", "least_change_taken_as_resolved": "17%"}}}, "known_limit": "In the comparison with measurements, five of nine films with much La or Zr had a calculated κ of 1.6 to 1.8 times the measured one, though two of LaLuO₃ had a third too little. So a rise in κ that comes from adding either may not be real.", "density_g_per_cm3": {"mean": 5.786, "standard_error": 0.056, "cells": 6}, "youngs_modulus_gpa": {"mean": 104.998, "standard_error": 4.007, "cells": 6}, "refractive_index": {"mean": 2.12, "standard_error": 0.009, "cells": 4}, "static_dielectric_constant": {"mean": 24.404, "standard_error": 0.624, "cells": 4}, "tauc_gap_ev": {"mean": 5.193, "standard_error": 0.06, "cells": 4}, "mean_coordination": {"mean": 6.587, "standard_error": 0.065, "cells": 6}, "mean_bond_length_angstrom": {"mean": 2.291, "standard_error": 0.005, "cells": 6}, "formation_energy_ev_per_atom": {"mean": -3.716, "standard_error": 0.009, "cells": 6}, "neighbours": {"La": {"O": {"number": 7.38, "median_distance_angstrom": 2.498}}, "O": {"La": {"number": 1.741, "median_distance_angstrom": 2.498}, "Zr": {"number": 1.941, "median_distance_angstrom": 2.106}}, "Zr": {"O": {"number": 6.008, "median_distance_angstrom": 2.106}}}, "spectrum": {"note": "Near and below the gap it includes the defect states that so fast a quench leaves.", "photon_energy_ev": [4.2, 4.7, 5.2, 5.7, 6.2, 6.7, 7.2, 7.7, 8.2], "epsilon_2": [0.0, 0.0, 0.022, 0.472, 1.818, 3.805, 5.243, 5.503, 5.322]}, "notes_on_the_results": {"remarks": ["2 of the 6 melts showed Bragg peaks at first, and ended amorphous only when cooled again, faster.", "HSE06's highest filled and lowest empty levels at Γ, which may be a defect's, lie 5.08, 5.32, 5.21, 5.15 eV apart in the cells. It puts the six levels on each side of the gap 1.11 eV further apart, on average, than r²SCAN does.", "Tauc's line is fitted to the cells' mean r²SCAN spectrum of independent electrons, raised by that much, where α is 30,000 to 200,000 cm⁻¹. α first reaches 10,000 cm⁻¹ at 5.40 eV and 100,000 cm⁻¹ at 5.95 eV.", "The cells' own indices are 2.134, 2.096, 2.132, 2.116, and those cells' mean density is 5.784 g/cm³."]}, "run_times": ["melt and quench on the learned potential PET-MAD-S 1.6, 6 runs (98 to 103 atoms): 8,258 to 15,128 s each on 4 vCPUs (AMD EPYC).", "r²SCAN+rVV10 relaxation in VASP, 6 runs (98 to 103 atoms): 631 to 994 s each on 16 vCPUs (AMD EPYC, Intel Xeon).", "r²SCAN response to a field in VASP, 4 runs (98 to 103 atoms): 1,781 to 3,157 s each on 16 vCPUs (AMD EPYC, Intel Xeon).", "r²SCAN+rVV10 force constants in VASP, 4 runs (98 to 103 atoms): 882 to 1,643 s each on 16 vCPUs (AMD EPYC, Intel Xeon).", "r²SCAN+rVV10 elastic constants in VASP, 6 runs (98 to 103 atoms): 1,070 to 3,351 s each on 16 vCPUs (AMD EPYC, Intel Xeon).", "HSE06 levels in VASP, 4 runs (98 to 103 atoms): 393 to 617 s each on 16 vCPUs (AMD EPYC, Intel Xeon).", "r²SCAN optical spectrum in VASP, 4 runs (98 to 103 atoms): 985 to 1,576 s each on 16 vCPUs (AMD EPYC, Intel Xeon).", "r²SCAN response to a field in VASP (again, by damped steps, as the Born charges had missed their sum rule) (98 atoms): 6,436 s on 16 vCPUs (AMD EPYC)."]}